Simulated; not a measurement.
{"formula": "CeMnCl6", "space_group": "C2/m", "property": "refractive index and optical absorption", "method": {"name": "r²SCAN+U+rVV10 by independent particles, moved to HSE06's gap, without excitons, local fields, phonons or spin–orbit coupling", "program": "dft", "known_error": "We have no test on magnets, and in our tests on 54 other crystals with direct gaps over 1.2 eV, it missed the refractive index measured below the gap by 3% on average."}, "notes": ["The onsets share the error of HSE06's gap. We have no test on such magnets, and in our tests on 44 magnetic insulators of 3d metals HSE06 missed the measured gap by 0.7 eV on average.", "Coordinates of k are in the reciprocal axes of the conventional cell.", "The remaining notes are on the crystal's structure and ground state.", "In our tests on five chlorides and bromides, the gap in r²SCAN with a U was up to 1.5 eV too narrow.", "r²SCAN+U+rVV10 can choose the wrong magnetic order, or give one to a crystal that really has none."], "caution": "The crystal's structure or ground state is in some doubt; see the notes after the results.", "values": {"refractive_index_at_long_wavelengths": 2.0, "electronic_permittivity": 3.99, "refractive_index_at_589_nm": 2.44, "refractive_index_at_589_nm_by_polarisation": {"along b": 2.02, "at 36° from a": 2.3, "at 53° from c": 2.92}, "birefringence_at_long_wavelengths": 0.185, "birefringence_at_589_nm": 0.897, "abbe_number": null, "onset_of_direct_absorption_at_1_per_μm_eV": 2.09, "onset_above_band_gap_eV": 0.19, "onset_of_direct_absorption_at_10_per_μm_eV": 2.17, "direct_absorption_at_589_nm_per_μm": 2.1, "efficiency_of_an_ideal_solar_cell_0.5_μm_thick_by_direct_absorption_percent": 18.3}, "structure": {"cell": {"a": 6.396, "b": 10.895, "c": 6.39, "beta": 107.26}, "sites": [["Ce", "2a", 0, 0, 0], ["Mn", "2d", 0, 0.5, 0.5], ["Cl", "4i", 0.2515, 0, 0.7445], ["Cl", "8j", 0.2372, 0.339, 0.7404]], "relaxed_in": "r²SCAN+U+rVV10 (U = 1.7 eV on Mn)", "starting_structure": "a calculated one from the Alexandria database"}, "ground_state": {"method": "r²SCAN+U+rVV10", "program": "dft", "energy_above_hull_meV_per_atom": 43, "magnetic_order": "ferromagnetic", "kind_of_order_is_decided_in_this_method": false}, "notes_on_the_results": {"notes": ["Every transition is moved up by 1.21 eV, which makes the least direct gap 1.97 eV, as in HSE06. The band gap in HSE06 is 1.90 eV, and without phonons nothing is absorbed between the two.", "The transition across r²SCAN+U+rVV10's least direct gap, at the zone-boundary point k = (0, 1, 0), is forbidden or nearly so: its Kane energy 2|p|²/m is under 0.01 eV. No transition at that point up to 3.0 eV higher has a mean Kane energy of 1 eV.", "Some polarisation reaches 1 per μm at 2.07 eV, and at 2.58 eV all of them do, a spread of 0.50 eV. The first polarisation lies at 46° from c and the last at 28° from c, 74° apart.", "Up to 9 eV, the mean ε₂, smoothed by 0.1 eV, has 6 peaks, of which the lowest in energy and the most prominent are 1.3 at 2.2 eV, 3.6 at 3.1 eV, 1.8 at 4.5 eV and 3.8 at 7.4 eV.", "Light of 589 nm lies above the direct gap, so the index there is the real part of a complex one, which we haven't tested and which can change fast with the wavelength. The mean index doesn't rise from 656 nm to 486, where it is 2.18 and 2.12, so it has no Abbe number.", "Sunlight (AM1.5G) offers 17.0 mA/cm² above the band gap of 1.90 eV, of which a film 500 nm thick on a mirror, with no reflection at its front, absorbs 12.5 by direct transitions. With only the radiative loss of a perfect absorber with that gap, a film's efficiency would be 18.3%. That is as uncertain as the absorption near the edge.", "The shift exceeds the gap that it corrects, so the strength of the absorption near the edge is uncertain. Where that absorption is strong, the index is uncertain too, even at long wavelengths. In a magnet one shift for all transitions is crude, and those within an ion's own shell, which colour many such crystals, are missing. Local fields would lower the index and the absorption most for light polarised perpendicular to its layers. In our tests on four layered semiconductors, that index less the one within the layers was 0.2 to 0.6 too high, so a large birefringence may be half the real one, and a small one many times too small or of the wrong sign. r²SCAN+U+rVV10 misplaces the f levels of Ce, so the transitions from or to them are unreliable.", "The remaining notes are on the crystal's structure and ground state.", "The magnetic order is undecided, since the lowest states are too close to rank with confidence.", "The gap depends on the order: in r²SCAN+U+rVV10 and on the same k-points, another state, with opposed spins and no net moment, has a gap that is 0.06 eV wider."]}, "run_times": {"this_property": ["HSE06 single point with band energies (8 atoms, 36 k-points, bands at 3 k-points, spin-polarised): 83 s on 16 vCPUs (Intel Xeon).", "r²SCAN+U+rVV10 single point with independent-particle optics, 2 runs (8 atoms, 192 k-points, spin-polarised): 41 s (1 k-point for the optics, 30 empty bands) and 1.7 min (56 empty bands, k·p interpolation between the k-points) on 16 vCPUs.", "Together these used 60 vCPU-minutes."]}}